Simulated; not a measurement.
{"formula": "BaLaNi2", "space_group": "Amm2", "property": "electric field gradients and quadrupole couplings", "method": {"name": "r²SCAN", "program": "our DFT code", "known_error": "In our tests on 74 crystals, 83 quadrupole couplings of various elements lay typically 10% from the measured ones, and within 25% four times in five, though small ones can be far off."}, "notes": ["The gradients are for atoms at rest. Vzz is the tensor's principal value of largest size. A coupling is the size of eQVzz/h, for the isotope's tabulated quadrupole moment Q (Stone, IAEA, INDC(NDS)-0833, 2021). A site's number counts its element's sites in the structure's order."], "caution": "Some of these results are doubtful; see the notes after them.", "structure": {"cell": {"a": 4.121, "b": 4.078, "c": 13.069}, "sites": [["Ba", "2a", 0, 0, 0], ["La", "2b", 0.5, 0, 0.2592], ["Ni", "2a", 0, 0, 0.7068], ["Ni", "2b", 0.5, 0, 0.6167]], "relaxed_in": "r²SCAN", "starting_structure": "a guess, made by putting other elements into a structure that a learned potential had relaxed, and scaling its cell"}, "values": {"sites": {"Ba": {"Vzz_1e21_V_per_m2": 6.29, "asymmetry": 0.87, "isotope": "137Ba", "quadrupole_coupling_size_MHz": 35.9, "highest_NQR_line_MHz": 20.1}, "La": {"Vzz_1e21_V_per_m2": 11.3, "asymmetry": 0.42, "Vzz_axis": "along c", "isotope": "139La", "quadrupole_coupling_size_MHz": 56.3, "highest_NQR_line_MHz": 11.8}, "Ni1": {"Vzz_1e21_V_per_m2": 2.51, "asymmetry": 0.32, "isotope": "61Ni", "quadrupole_coupling_size_MHz": 9.82, "highest_NQR_line_MHz": 5.0}, "Ni2": {"Vzz_1e21_V_per_m2": -5.06, "asymmetry": 0.73, "isotope": "61Ni", "quadrupole_coupling_size_MHz": 19.8, "highest_NQR_line_MHz": 10.8}}}, "ground_state": {"method": "r²SCAN", "program": "our DFT code", "energy_above_hull_meV_per_atom": 153, "magnetic_order": "none"}, "notes_on_the_results": {"notes": ["The gradient at Ni1 and Ni2 is less sure than the known error says. In our repeats of gradients over 0.3 × 10²¹ V/m² that passed our other checks, our DFT code's and VASP's sizes differed by over a quarter at 17 of 48 sites of Ni and 12 of 44 of Ir, against 4% of all others.", "At Ba, Ni1 and Ni2, a coarser mesh of k-points may change the gradient by up to a quarter, or by 0.04 × 10²¹ V/m² where it is small.", "Where the asymmetry is near 1, Vzz's sign and axis say little.", "The remaining notes are on the crystal's structure and ground state.", "The crystal's relaxation moved far from the starting structure."]}, "run_times": {"this_property": ["Our DFT code, r²SCAN single point with electric field gradients, 2 runs (4 atoms): 30 s (3,520 k-points) and 60 s (9,234 k-points) on 16 vCPUs (AMD EPYC)."]}}